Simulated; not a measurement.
{"formula": "ThOSe", "space_group": "P4/nmm", "property": "relaxed structure and ground state", "method": {"name": "r²SCAN", "program": "VASP 6.6.1", "in_general": "The crystal is relaxed with density functional theory in VASP, a plane-wave PAW code, using r²SCAN, a meta-GGA functional, with spin. DFT starts from a learned potential's guess (PET-MAD or PET-OMat) where that lies near the starting structure, and from the starting structure too where the guess goes far. A few collinear magnetic orders are tried wherever a moment survives, and the relaxation keeps the starting symmetry unless such an order lowers it. All this is at 0 K, for perfectly ordered crystals, without zero-point energy, spin–orbit coupling, a Hubbard U or long-range dispersion forces. VASP gives the energies, forces and stresses, and our own optimiser moves the atoms and the cell, with the stress corrected for the finite cutoff."}, "notes": ["Thorium has no stable isotope, so this crystal is radioactive."], "structure": {"origin_choice": 2, "cell": {"a": 4.039, "c": 7.076}, "sites": [["Th", "2c", 0.25, 0.25, 0.1877], ["O", "2a", 0.75, 0.25, 0], ["Se", "2c", 0.25, 0.25, 0.6384]], "relaxed_in": "r²SCAN", "starting_structure": "a measured one from the Crystallography Open Database", "before_relaxation": {"space_group": "P4/nmm", "origin_choice": 2, "cell": {"a": 4.018, "c": 7.02}, "sites": [["Th", "2c", 0.25, 0.25, 0.1896], ["O", "2a", 0.75, 0.25, 0], ["Se", "2c", 0.25, 0.25, 0.6367]]}}, "values": {"volume_Å3_per_atom": 19.24, "density_g_per_cm3": 9.41, "formation_energy_eV_per_atom": -3.227, "cohesive_energy_eV_per_atom": 6.98, "band_gap_eV": 1.24, "least_direct_gap_eV": 1.24, "magnetic_order": "none"}, "measured": ["Measured at 100 K: a = 4.018 Å and c = 7.020 Å (Koscielski et al., Inorganic Chemistry, 2012; COD 4329800). The relaxed volume is 1.9% larger. In the measured cell, the relaxed fractional coordinates put every atom within 0.02 Å of its measured place."], "notes_on_the_results": {"notes": ["Relaxed ThOSe: space group P4/nmm, 6 atoms in the primitive cell, 19.24 Å³ per atom, 9.41 g/cm³", "Neighbours: Th has 4 O at 2.42 Å and 5 Se (4 at 3.11 and 1 at 3.19 Å) [1 more Se at 3.89 Å]. O has 4 Th at 2.42 Å. Se has 5 Th (4 at 3.11 and 1 at 3.19 Å). The shortest Th–Th distance is 3.90 Å.", "Formation energy: −3.227 eV per atom, from fcc Th (space group Fm-3m), O₂ molecules and trigonal Se (space group P3_121).", "Magnetism: no moments survive from a start with parallel spins.", "Band gap (r²SCAN): 1.24 eV, direct, at Γ."]}, "run_times": {"this_calculation": ["VASP, r²SCAN single point, 2 runs (6 atoms): 47 s (192 k-points) and 54 s (75 k-points, spin-polarised, light settings) on 4 vCPUs (Intel Xeon).", "The learned potential PET-OMat, finite-difference Hessian to precondition DFT's relaxation (6 atoms): 9 s on 4 vCPUs (AMD EPYC).", "VASP, r²SCAN relaxation (6 atoms, 75 k-points, 3 steps): 93 s on 4 vCPUs (Intel Xeon).", "VASP, r²SCAN single point with band energies (6 atoms, 72 k-points, bands at 66 k-points): 70 s on 4 vCPUs (Intel Xeon).", "Together these used 18 vCPU-minutes."]}}